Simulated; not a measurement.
{"formula": "Fe7Co", "space_group": "I4/mmm", "property": "magnetic moments under pressure", "method": {"name": "r²SCAN, from cells of slightly less and more volume with the shape and atoms relaxed, at 0 K", "program": "dft", "known_error": "In our tests of r²SCAN on three strongly magnetic metals, the net moment's fall with pressure was within 12% of the measured one in two of them, but three times too small in YFe₂, and in 29 crystals whose d ln m/d ln V was 1 or more, another meta-GGA found no magnetic order in half, and typically differed by a factor of two in the rest."}, "notes": ["The remaining notes are on the crystal's structure and ground state.", "r²SCAN puts the magnetic metals Cr, Fe and Co too low in energy beside many of their compounds, so one that has been made can seem unstable, most of all where that element is among its competing phases.", "r²SCAN can give a metal moments that are too large, or that the real one lacks, and can choose the wrong order."], "structure": {"cell": {"a": 4.028, "c": 11.426}, "sites": [["Fe", "2a", 0, 0, 0], ["Fe", "4e", 0, 0, 0.248], ["Fe", "8g", 0, 0.5, 0.123], ["Co", "2b", 0, 0, 0.5]], "relaxed_in": "r²SCAN", "starting_structure": "a calculated one from the Alexandria database"}, "values": {"log_moment_slope_with_log_volume": 0.53, "hydrostatic_bulk_modulus_GPa": 183}, "ground_state": {"method": "r²SCAN", "program": "dft", "energy_above_hull_meV_per_atom": 5, "magnetic_order": "ferromagnetic"}, "notes_on_the_results": {"notes": ["With 2% less and more volume (steps of 0.02 in ln V), and the shape and atoms relaxed, in the same magnetic order, the pressure changes by +3.67 and −3.64 GPa, which is a bulk modulus of 183 GPa. Each 1% of volume changes a by 0.35% and c by 0.31%.", "The integral of the spin density's size, which is 2.86 μB per atom, changes by −1.22% when squeezed and by +0.91% when stretched, so d ln m/d ln V is 0.53. The net moment changes by −0.220 and +0.127 μB per formula unit."]}, "run_times": {"this_property": ["r²SCAN relaxation in a fixed cell, 5 runs (8 atoms, 864 k-points, spin-polarised): from 10 s to 19 s (both of those: 3 steps) on 16 vCPUs (AMD EPYC), summing to 72 s."]}}